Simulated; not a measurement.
{"formula": "Cs2HPO4·2H2O", "space_group": "P2_1/c", "property": "spin–orbit splittings at the band edges", "method": {"name": "r²SCAN with spin–orbit coupling", "program": "dft", "known_error": "In our tests on 11 semiconductors with no atom heavier than tellurium, r²SCAN's split-off energies were typically 5% under the measured ones (in Carrier and Wei, arXiv:cond-mat/0403409), while its gaps are usually too narrow, and its spin splittings have had only one test against measurement (Sakano et al., arXiv:1205.3005)."}, "notes": ["The bands, and so the gap, were made self-consistent with spin–orbit coupling, with no atom moved.", "The crystal has an inversion, which with time reversal keeps every level twofold, so no band's spins are split.", "Coordinates of k are in the reciprocal axes of the conventional cell.", "The remaining notes are on the crystal's structure and ground state.", "The gap in r²SCAN is typically 20 to 30% too narrow, by our tests."], "values": {"r²SCAN_gap_without_the_coupling_eV": 5.48, "r²SCAN_gap_with_the_coupling_eV": 5.49, "valence_top_at": "near k = (0.42, 0, −0.33)", "conduction_bottom_at": "Γ", "valence_spin_splitting_meV": 0, "valence_spin_splitting_coefficient_α_eV_Å": 0, "conduction_spin_splitting_meV": 0, "conduction_spin_splitting_coefficient_α_eV_Å": 0}, "structure": {"cell": {"a": 7.55, "b": 14.189, "c": 8.009, "beta": 117.29}, "sites": [["Cs", "4e", 0.241, 0.2318, 0.2452], ["Cs", "4e", 0.2488, 0.5813, 0.7546], ["H", "4e", 0.138, 0.0789, 0.4554], ["H", "4e", 0.1935, 0.0213, 0.8795], ["H", "4e", 0.2728, 0.7352, 0.4812], ["H", "4e", 0.3105, 0.0241, 0.6228], ["H", "4e", 0.3638, 0.0764, 0.049], ["P", "4e", 0.2472, 0.6439, 0.2396], ["O", "4e", 0.0871, 0.5842, 0.2557], ["O", "4e", 0.1557, 0.7143, 0.0769], ["O", "4e", 0.2228, 0.0792, 0.9554], ["O", "4e", 0.2792, 0.0828, 0.5493], ["O", "4e", 0.3596, 0.7041, 0.4314], ["O", "4e", 0.4129, 0.5849, 0.2329]], "relaxed_in": "r²SCAN", "starting_structure": "a measured one from the Crystallography Open Database"}, "ground_state": {"method": "r²SCAN", "program": "dft", "energy_above_hull_meV_per_atom": 0, "magnetic_order": "none"}, "notes_on_the_results": {"notes": ["Without the coupling, neither edge is a threefold level that lies clear of the other bands, so no split-off energy is given."]}, "run_times": {"this_property": ["r²SCAN+SOC single point with band energies (56 atoms, 18 k-points, with a search for the band edges over many further k-points): 55 s on 16 vCPUs (AMD EPYC)."]}}